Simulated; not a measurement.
{"formula": "Au2Zn7", "space_group": "P-3m1", "property": "Mössbauer parameters", "of": {"nucleus": "197Au"}, "method": {"name": "r²SCAN", "program": "dft", "known_error": "Those of linear gold(I) were 11 to 38% too small, and those of square-planar gold(III) up to 1.9 mm/s off, most of all where the measured one is near zero."}, "notes": ["Spin–orbit coupling is left out, which can move the gradients at and beside Au. In our tests it moved some heavy elements' by next to nothing, and Bi's in Bi₂Se₃ by over half."], "values": {"sites": {"Au": {"isomer_shift_mm_per_s": null, "quadrupole_splitting_mm_per_s": -0.01}}}, "structure": {"cell": {"a": 4.375, "c": 8.027}, "sites": [["Au", "2d", "1/3", "2/3", 0.2247], ["Zn", "1a", 0, 0, 0], ["Zn", "2c", 0, 0, 0.3362], ["Zn", "2d", "1/3", "2/3", 0.5571], ["Zn", "2d", "1/3", "2/3", 0.8913]], "relaxed_in": "r²SCAN", "starting_structure": "a calculated one from the Alexandria database"}, "ground_state": {"method": "r²SCAN", "program": "dft", "energy_above_hull_meV_per_atom": 91, "magnetic_order": "none"}, "notes_on_the_results": {"notes": ["The parameters are for atoms at rest. Velocities are for the γ ray of 77.3 keV. The splitting has the sign of eQVzz, for the ground level's tabulated quadrupole moment Q of +547 mb (Stone, IAEA, INDC(NDS)-0833, 2021).", "At Au the isomer shift comes out as +2.41 mm/s.", "At Au, a coarser mesh of k-points changes the quadrupole splitting by 0.01 mm/s.", "So its gradient, in 10²¹ V/m², isn't given as a value: Vzz = −0.127 along c (towards a neighbouring Zn) and η = 0.", "By Löwdin's projections in the DFT code, Au's d orbitals hold 9.76 electrons, and dxy + dx²−y² − (dxz + dyz)/2 − dz² is 0.00, with z along the axis of Vzz. These counts move charge from anions to cations, so they compare only between sites with like neighbours, and to about 0.03 electron. A positive imbalance makes Vzz more positive, but uneven p orbitals, which aren't counted, often outweigh it.", "The isomer shift is against a source in Pt, from the density at the nucleus by a straight line that is fitted to the measured shifts of 12 sites. It misses those by nearly a fifth of their range, so the shift isn't given as a value."]}, "run_times": {"this_property": ["r²SCAN single point with electric field gradients (9 atoms, 3,630 k-points): 95 s on 4 vCPUs (Intel Xeon).", "r²SCAN single point with electric field gradients on a coarser k-mesh as a check (9 atoms, 1,800 k-points): 24 s on 4 vCPUs (Intel Xeon).", "r²SCAN single point (9 atoms, 726 k-points): 44 s on 4 vCPUs (Intel Xeon).", "Together these used 11 vCPU-minutes."]}}